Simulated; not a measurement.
{"material": "Sb(0001) on LiTaO₃(11−20) (lithium niobate structure)", "family": "metal films on oxides and halides", "design": {"metal": "Sb(0001)", "substrate": "LiTaO3(11-20)"}, "interface": "Sb(0001) on LiTaO₃(11−20) (lithium niobate structure)", "metal_structure": "α-arsenic", "model": "A clean film on a clean face, at 0 K. It is strained to a common cell with at least six of its atoms to a layer, and never to a smaller one or a multiple of that, even where the two lattices match, so it usually meets the face at many different sites. The work of adhesion is the work to part them, or twice the metal's surface energy if that is less. The contact angle follows from it by the Young–Dupré equation.", "method": "r²SCAN+rVV10 with PAW, in the DFT code. The learned potential PET-MAD searched for the face's reconstruction and the film's placing, and DFT relaxed the lowest that it found, with the ceramic's lower half held and the film's outer layers rigid. There is no dipole correction. The search had left different reconstructions on the slab's top and its underside, and the film was laid on each. The first is the top's, and the second is the underside's, copied to the top. The work is counted from the more stable interface, which is the second, to the lower of the two bare slabs and of the two free films. The structures, the distances and the work before the sides relax are that interface's. The ceramic's surface energy is that of a slab with the lower of those two reconstructions on both sides, by r²SCAN+rVV10, with its own PAW datasets and a smooth cutoff centred on 540 eV. Each material's crystal, the ceramic's surface energy and the metal's were calculated once beforehand, and aren't among this design's timed runs. The crystals are from the DFT code, and a surface energy whose method isn't given above is from the DFT code.", "check_against_measurements": {"summary": "The work of adhesion was compared with published wetting, mostly read at second hand (Harding 1970, Ogino 1973, Li 1992, Gladkikh 2015, and others). Nearly all is of liquid drops, whose works were divided by 0.78, the median ratio of the liquids' measured tensions to the calculated surface energies. On 46 pairs, changes were 0.73 J/m² off, against 0.84 for predicting none, but changes of substrate alone were no better than predicting none, and Fe, Co and Ni on silica came out about 1 J/m² too low. So the least change is supported only for a change of metal. A single contact angle, fitted to all pairs, does better, at 0.60. Pairs that reacted in the laboratory were left out, though some are allowed here, such as Ti on MgO. The angle was not scored, and the height and the barrier are unchecked. Three pairs that were found later, on Y₂O₃ and BaTiO₃, were missed by 0.4 to 0.6 J/m², and leave those figures nearly as they are. Only 16 of the listed crystals were compared, so the rest are unchecked, as are films of Sb, Bi and compounds.", "properties": {"work of adhesion": {"bar": "missed, with an error in a change of 0.73 J/m² where at most 0.45 was allowed, and 73% of signs right where 80% were needed", "least_change_taken_as_resolved": "0.8 J/m²"}}, "failed": {"a work of adhesion's change between two substrates": "an error in a change of 0.68 J/m², against a bar of 0.45 and 0.60 for predicting no change"}}, "known_limit": "The work to part is the strained film's, while the metal's surface energy is the unstrained one. The contact angle, the cap on the work of adhesion and any interface energy therefore mix the two, and may be biased where the strain changes the film's area by over 5%, as it does in this cell. The size of that bias wasn't calculated.", "warnings": ["To fit the cell, the film is strained by over 7% in one direction, far more than a thick film would hold. The work to part is that strained film's, while the metal's surface energy, which sets the contact angle and caps the work of adhesion, is the unstrained one.", "There is no Hubbard U, and no spin unless the metal is a magnet, so electrons that pass to the oxide's cations are poorly described."], "caution": "Some of these results are doubtful; see the notes after them.", "work_of_adhesion_J_per_m2": 0.22, "work_to_part_J_per_m2": 0.22, "work_to_part_before_sides_relax_J_per_m2": 0.23, "work_to_part_by_PET_MAD_J_per_m2": 0.11, "given_back_as_sides_relax_J_per_m2": {"film": 0.0, "ceramic": 0.0}, "contact_angle_degrees": null, "metal_surface_energy_J_per_m2": 0.3, "ceramic_surface_energy_mean_of_both_faces_J_per_m2": 1.48, "first_layer_above_highest_ceramic_atom_angstrom": 2.67, "first_layer_to_nearest_ceramic_atom": {"Sb–O": {"least_angstrom": 3.48, "mean_angstrom": 3.76, "film_atoms": 8, "film_atoms_near_the_least": 7, "near_means_within_angstrom": 0.35}, "Sb–Li": {"least_angstrom": 2.93, "mean_angstrom": 3.73, "film_atoms": 8, "film_atoms_near_the_least": 2, "near_means_within_angstrom": 0.35}, "Sb–Ta": {"least_angstrom": 4.35, "mean_angstrom": 4.95, "film_atoms": 8, "film_atoms_near_the_least": 3, "near_means_within_angstrom": 0.35}}, "in_the_top_angstrom_of_a_cell_of_the_bare_face": "1 Li and 2 O, for the reconstruction under the film", "area_angstrom2": 121.9, "film_principal_strains": [0.0209, -0.0795], "angle_as_laid_between_film_shortest_in_plane_bond_and_face_shortest_repeat_degrees": 0.0, "k_mesh": [4, 2, 1], "electron_barrier_with_HSE06_edges_eV": 2.21, "ceramic_HSE06_gap_on_its_mesh_eV": 5.5, "barrier_range_over_the_middle_atoms_eV": 0.52, "barrier_definition": "The bulk's HSE06 conduction edge, lined up on the electrostatic potential at the slab's middle atoms, less the slab's r²SCAN+rVV10 Fermi level. The range is the span of those atoms' line-ups. That span is between single sites of a thin, relaxed slab, and isn't the mean's error. In 173 test designs the innermost atoms alone moved the mean by at most about 0.25 eV.", "crystals": ["LiTaO₃ is indexed in R3c, with a = 5.116 Å, c = 13.763 Å, as DFT relaxed it. It started from the Crystallography Open Database's entry 2101846, which PET-MAD relaxed first.", "Sb is indexed in R-3m, with a = 4.328 Å, c = 11.344 Å, as DFT relaxed it. It started from the Crystallography Open Database's entry 9009655, which PET-MAD relaxed first."], "structure_relaxed_by_PET_MAD": {"cell_angstrom": [[-7.479, 0.0, 0.0], [-1.444, -16.305, 0.0], [0.0, 0.0, 34.512]], "elements": ["O", "O", "O", "O", "O", "O", "O", "O", "O", "Li", "Li", "Li", "Li", "Li", "Li", "Ta", "Ta", "Ta", "Ta", "Ta", "Ta", "O", "O", "O", "O", "O", "O", "O", "O", "O", "O", "O", "O", "O", "O", "O", "O", "O", "O", "Li", "Li", "Li", "Li", "Li", "Li", "Ta", "Ta", "Ta", "Ta", "Ta", "Ta", "O", "O", "O", "O", "O", "O", "O", "O", "O", "O", "O", "O", "O", "O", "O", "O", "O", "O", "Li", "Li", "Li", "Li", "Li", "Li", "Ta", "Ta", "Ta", "Ta", "Ta", "Ta", "O", "O", "O", "O", "O", "O", "O", "O", "O", "O", "O", "O", "O", "O", "O", "O", "O", "O", "Li", "Li", "Li", "Li", "Li", "Li", "Ta", "Ta", "Ta", "Ta", "Ta", "Ta", "O", "O", "O", "O", "O", "O", "O", "O", "O", "Sb", "Sb", "Sb", "Sb", "Sb", "Sb", "Sb", "Sb", "Sb", "Sb", "Sb", "Sb", "Sb", "Sb", "Sb", "Sb", "Sb", "Sb", "Sb", "Sb", "Sb", "Sb", "Sb", "Sb", "Sb", "Sb", "Sb", "Sb", "Sb", "Sb", "Sb", "Sb", "Sb", "Sb", "Sb", "Sb", "Sb", "Sb", "Sb", "Sb", "Sb", "Sb", "Sb", "Sb", "Sb", "Sb", "Sb", "Sb"], "positions_angstrom": [[-6.428, -10.724, 5.868], [-5.947, -5.289, 5.868], [-6.91, -16.158, 5.868], [-1.054, -5.984, 6.548], [-0.573, -0.55, 6.548], [-1.536, -11.419, 6.548], [-8.168, -8.505, 6.185], [-7.687, -3.07, 6.185], [-8.65, -13.94, 6.185], [-7.184, -6.953, 5.5], [-6.702, -1.518, 5.5], [-7.665, -12.388, 5.5], [-4.516, -5.701, 7.16], [-4.035, -0.266, 7.16], [-4.997, -11.136, 7.16], [-1.928, -7.529, 7.436], [-1.447, -2.094, 7.436], [-2.41, -12.964, 7.436], [-7.628, -10.15, 7.097], [-7.146, -4.715, 7.097], [-8.109, -15.585, 7.097], [-3.704, -7.388, 7.128], [-3.223, -1.953, 7.128], [-4.186, -12.823, 7.128], [-6.279, -6.158, 8.332], [-5.798, -0.723, 8.332], [-6.76, -11.593, 8.332], [-1.874, -9.339, 8.319], [-1.393, -3.904, 8.319], [-2.356, -14.774, 8.319], [-1.606, -6.696, 9.078], [-1.125, -1.261, 9.078], [-2.088, -12.131, 9.078], [-6.71, -9.068, 8.541], [-6.229, -3.633, 8.541], [-7.192, -14.503, 8.541], [-4.372, -10.392, 9.152], [-3.891, -4.957, 9.152], [-4.853, -15.827, 9.152], [-5.259, -7.844, 8.436], [-4.778, -2.41, 8.436], [-5.741, -13.279, 8.436], [-8.123, -8.188, 9.97], [-7.641, -2.754, 9.97], [-8.604, -13.624, 9.97], [-6.298, -10.577, 9.916], [-5.816, -5.142, 9.916], [-6.779, -16.012, 9.916], [-2.632, -10.341, 9.919], [-2.151, -4.906, 9.919], [-3.113, -15.776, 9.919], [-8.1, -10.352, 10.551], [-7.619, -4.917, 10.551], [-8.581, -15.787, 10.551], [-2.758, -8.691, 10.812], [-2.277, -3.256, 10.812], [-3.24, -14.126, 10.812], [-5.446, -6.757, 10.864], [-4.966, -1.321, 10.868], [-5.927, -12.191, 10.864], [-5.691, -9.472, 11.456], [-5.21, -4.036, 11.455], [-6.171, -14.906, 11.452], [-2.543, -5.96, 11.501], [-2.063, -0.525, 11.502], [-3.026, -11.395, 11.499], [-7.866, -7.615, 11.832], [-7.383, -2.18, 11.835], [-8.347, -13.052, 11.831], [-7.831, -5.475, 12.39], [-7.347, -0.036, 12.391], [-8.314, -10.907, 12.39], [-5.036, -5.138, 13.952], [-5.995, -16.002, 13.944], [-5.514, -10.567, 13.931], [-2.393, -7.639, 12.415], [-1.909, -2.202, 12.415], [-2.873, -13.073, 12.416], [-6.028, -7.859, 12.388], [-5.546, -2.426, 12.391], [-6.511, -13.296, 12.388], [-4.13, -7.695, 13.186], [-3.646, -2.261, 13.188], [-4.61, -13.128, 13.186], [-6.448, -6.372, 13.783], [-5.964, -0.935, 13.792], [-6.929, -11.801, 13.783], [-1.857, -9.408, 13.268], [-1.371, -3.972, 13.27], [-2.338, -14.845, 13.268], [-1.646, -6.617, 14.018], [-1.16, -1.183, 14.022], [-2.125, -12.052, 14.013], [-6.496, -8.885, 14.022], [-6.013, -3.45, 14.025], [-6.972, -14.319, 14.02], [-3.952, -10.12, 15.232], [-3.461, -4.684, 15.243], [-4.418, -15.544, 15.246], [-4.775, -8.444, 15.162], [-4.286, -3.009, 15.156], [-5.235, -13.864, 15.144], [-7.429, -9.708, 16.814], [-6.942, -4.273, 16.824], [-7.898, -15.152, 16.818], [-7.843, -12.882, 15.221], [-7.377, -7.459, 15.214], [-6.889, -2.02, 15.222], [-2.176, -10.262, 14.911], [-1.685, -4.822, 14.912], [-2.644, -15.692, 14.915], [-8.439, -11.249, 16.151], [-7.929, -5.805, 16.139], [-7.457, -0.377, 16.159], [-1.286, -8.72, 15.785], [-0.797, -3.281, 15.797], [-1.743, -14.156, 15.783], [-6.181, -7.973, 16.478], [-5.684, -2.532, 16.479], [-6.623, -13.38, 16.464], [-11.773, -8.069, 19.518], [-8.192, -10.089, 19.636], [-12.113, -12.137, 19.473], [-8.582, -14.203, 19.592], [-12.516, -16.219, 19.512], [-8.949, -18.282, 19.525], [-12.867, -20.311, 19.517], [-7.845, -6.045, 19.593], [-10.683, -10.184, 21.106], [-7.059, -12.238, 21.095], [-11.061, -14.254, 21.09], [-7.469, -16.327, 21.116], [-11.405, -18.333, 21.082], [-7.822, -20.36, 21.128], [-10.319, -6.101, 21.117], [-6.703, -8.131, 21.157], [-5.187, -6.341, 23.721], [-9.108, -8.379, 23.721], [-5.548, -10.417, 23.721], [-9.468, -12.455, 23.721], [-5.909, -14.493, 23.721], [-9.83, -16.531, 23.721], [-6.27, -18.569, 23.721], [-10.191, -20.608, 23.721], [-11.601, -8.379, 25.231], [-8.041, -10.417, 25.231], [-11.962, -12.455, 25.231], [-8.402, -14.493, 25.231], [-12.323, -16.531, 25.231], [-8.764, -18.569, 25.231], [-12.684, -20.608, 25.231], [-7.68, -6.341, 25.231], [-10.535, -10.417, 27.502], [-6.976, -12.455, 27.502], [-10.896, -14.493, 27.502], [-7.336, -16.531, 27.502], [-11.257, -18.57, 27.502], [-7.698, -20.608, 27.502], [-10.174, -6.341, 27.502], [-6.614, -8.379, 27.502], [-5.187, -6.341, 29.012], [-9.108, -8.379, 29.012], [-5.548, -10.417, 29.012], [-9.468, -12.455, 29.012], [-5.909, -14.493, 29.012], [-9.83, -16.531, 29.012], [-6.27, -18.569, 29.012], [-10.191, -20.608, 29.012]]}, "structure_relaxed_by_DFT": {"cell_angstrom": [[-7.479, 0.0, 0.0], [-1.444, -16.305, 0.0], [0.0, 0.0, 34.512]], "elements": ["O", "O", "O", "O", "O", "O", "O", "O", "O", "Li", "Li", "Li", "Li", "Li", "Li", "Ta", "Ta", "Ta", "Ta", "Ta", "Ta", "O", "O", "O", "O", "O", "O", "O", "O", "O", "O", "O", "O", "O", "O", "O", "O", "O", "O", "Li", "Li", "Li", "Li", "Li", "Li", "Ta", "Ta", "Ta", "Ta", "Ta", "Ta", "O", "O", "O", "O", "O", "O", "O", "O", "O", "O", "O", "O", "O", "O", "O", "O", "O", "O", "Li", "Li", "Li", "Li", "Li", "Li", "Ta", "Ta", "Ta", "Ta", "Ta", "Ta", "O", "O", "O", "O", "O", "O", "O", "O", "O", "O", "O", "O", "O", "O", "O", "O", "O", "O", "Li", "Li", "Li", "Li", "Li", "Li", "Ta", "Ta", "Ta", "Ta", "Ta", "Ta", "O", "O", "O", "O", "O", "O", "O", "O", "O", "Sb", "Sb", "Sb", "Sb", "Sb", "Sb", "Sb", "Sb", "Sb", "Sb", "Sb", "Sb", "Sb", "Sb", "Sb", "Sb", "Sb", "Sb", "Sb", "Sb", "Sb", "Sb", "Sb", "Sb", "Sb", "Sb", "Sb", "Sb", "Sb", "Sb", "Sb", "Sb", "Sb", "Sb", "Sb", "Sb", "Sb", "Sb", "Sb", "Sb", "Sb", "Sb", "Sb", "Sb", "Sb", "Sb", "Sb", "Sb"], "positions_angstrom": [[-6.428, -10.724, 5.868], [-5.947, -5.289, 5.868], [-6.91, -16.158, 5.868], [-1.054, -5.984, 6.548], [-0.573, -0.55, 6.548], [-1.536, -11.419, 6.548], [-8.168, -8.505, 6.185], [-7.687, -3.07, 6.185], [-8.65, -13.94, 6.185], [-7.184, -6.953, 5.5], [-6.702, -1.518, 5.5], [-7.665, -12.388, 5.5], [-4.516, -5.701, 7.16], [-4.035, -0.266, 7.16], [-4.997, -11.136, 7.16], [-1.928, -7.529, 7.436], [-1.447, -2.094, 7.436], [-2.41, -12.964, 7.436], [-7.628, -10.15, 7.097], [-7.146, -4.715, 7.097], [-8.109, -15.585, 7.097], [-3.704, -7.388, 7.128], [-3.223, -1.953, 7.128], [-4.186, -12.823, 7.128], [-6.279, -6.158, 8.332], [-5.798, -0.723, 8.332], [-6.76, -11.593, 8.332], [-1.874, -9.339, 8.319], [-1.393, -3.904, 8.319], [-2.356, -14.774, 8.319], [-1.606, -6.696, 9.078], [-1.125, -1.261, 9.078], [-2.088, -12.131, 9.078], [-6.71, -9.068, 8.541], [-6.229, -3.633, 8.541], [-7.192, -14.503, 8.541], [-4.372, -10.392, 9.152], [-3.891, -4.957, 9.152], [-4.853, -15.827, 9.152], [-5.259, -7.844, 8.436], [-4.778, -2.41, 8.436], [-5.741, -13.279, 8.436], [-8.123, -8.188, 9.97], [-7.641, -2.754, 9.97], [-8.604, -13.624, 9.97], [-6.298, -10.577, 9.916], [-5.816, -5.142, 9.916], [-6.779, -16.012, 9.916], [-2.632, -10.341, 9.919], [-2.151, -4.906, 9.919], [-3.113, -15.776, 9.919], [-8.1, -10.352, 10.551], [-7.619, -4.917, 10.551], [-8.581, -15.787, 10.551], [-2.758, -8.691, 10.812], [-2.277, -3.256, 10.812], [-3.24, -14.126, 10.812], [-5.45, -6.778, 10.839], [-4.969, -1.342, 10.841], [-5.93, -12.213, 10.838], [-5.694, -9.492, 11.467], [-5.213, -4.054, 11.465], [-6.172, -14.925, 11.461], [-2.535, -5.957, 11.5], [-2.055, -0.522, 11.501], [-3.017, -11.393, 11.499], [-7.868, -7.624, 11.827], [-7.385, -2.187, 11.828], [-8.348, -13.06, 11.825], [-7.835, -5.469, 12.394], [-7.35, -0.03, 12.395], [-8.317, -10.902, 12.396], [-5.048, -5.132, 13.961], [-6.005, -16.0, 13.959], [-5.524, -10.565, 13.946], [-2.385, -7.638, 12.411], [-1.902, -2.2, 12.411], [-2.864, -13.072, 12.412], [-6.022, -7.858, 12.378], [-5.54, -2.423, 12.38], [-6.503, -13.294, 12.377], [-4.133, -7.694, 13.173], [-3.65, -2.259, 13.174], [-4.613, -13.128, 13.173], [-6.458, -6.378, 13.758], [-5.975, -0.943, 13.765], [-6.938, -11.81, 13.756], [-1.867, -9.41, 13.268], [-1.381, -3.974, 13.268], [-2.346, -14.847, 13.267], [-1.646, -6.616, 14.008], [-1.16, -1.183, 14.011], [-2.126, -12.051, 14.004], [-6.504, -8.884, 14.016], [-6.024, -3.45, 14.016], [-6.983, -14.32, 14.01], [-3.953, -10.122, 15.247], [-3.468, -4.685, 15.244], [-4.423, -15.548, 15.247], [-4.766, -8.435, 15.19], [-4.278, -2.997, 15.185], [-5.225, -13.855, 15.175], [-7.435, -9.7, 16.83], [-6.964, -4.257, 16.863], [-7.902, -15.135, 16.833], [-7.85, -12.896, 15.211], [-7.383, -7.467, 15.21], [-6.896, -2.033, 15.214], [-2.179, -10.259, 14.912], [-1.694, -4.821, 14.909], [-2.65, -15.692, 14.913], [-8.404, -11.238, 16.119], [-7.914, -5.796, 16.113], [-7.433, -0.368, 16.129], [-1.303, -8.707, 15.787], [-0.817, -3.273, 15.795], [-1.765, -14.144, 15.782], [-6.193, -7.983, 16.478], [-5.699, -2.55, 16.476], [-6.641, -13.4, 16.463], [-11.75, -8.079, 19.511], [-8.186, -10.099, 19.636], [-12.11, -12.15, 19.463], [-8.574, -14.198, 19.579], [-12.503, -16.247, 19.48], [-8.946, -18.286, 19.518], [-12.846, -20.332, 19.517], [-7.834, -6.053, 19.58], [-10.686, -10.199, 21.094], [-7.05, -12.246, 21.084], [-11.063, -14.272, 21.055], [-7.459, -16.333, 21.086], [-11.403, -18.343, 21.068], [-7.815, -20.366, 21.111], [-10.305, -6.118, 21.109], [-6.688, -8.133, 21.137], [-5.186, -6.336, 23.681], [-9.106, -8.374, 23.681], [-5.547, -10.412, 23.681], [-9.467, -12.45, 23.681], [-5.908, -14.488, 23.681], [-9.828, -16.526, 23.681], [-6.269, -18.564, 23.681], [-10.189, -20.602, 23.681], [-11.599, -8.374, 25.191], [-8.04, -10.412, 25.191], [-11.96, -12.45, 25.191], [-8.401, -14.488, 25.191], [-12.321, -16.526, 25.191], [-8.762, -18.564, 25.191], [-12.682, -20.602, 25.191], [-7.679, -6.336, 25.191], [-10.533, -10.412, 27.462], [-6.974, -12.45, 27.462], [-10.894, -14.488, 27.462], [-7.335, -16.526, 27.462], [-11.255, -18.564, 27.462], [-7.696, -20.602, 27.462], [-10.172, -6.336, 27.462], [-6.613, -8.374, 27.462], [-5.186, -6.336, 28.973], [-9.106, -8.374, 28.973], [-5.547, -10.412, 28.973], [-9.467, -12.45, 28.973], [-5.908, -14.488, 28.973], [-9.828, -16.526, 28.973], [-6.269, -18.564, 28.973], [-10.189, -20.602, 28.973]]}, "notes_on_the_results": {"warnings": ["The interface on the other reconstruction lies within 0.1 J/m² of this one, which is too near to tell which would form. It has a height of 2.49 Å. It has a barrier of 1.60 eV.", "The face's reconstructions come from short searches, so the film or the bare face may prefer yet another."], "why_null": "Values of contact_angle_degrees that aren't known to be sound are left out."}, "run_times": ["search of a film's placings with PET-MAD (168 atoms): 156 s on 16 vCPUs (AMD EPYC).", "r²SCAN+rVV10 relaxation of a slab, 5 runs (48 to 168 atoms): 28 to 609 s each on 16 vCPUs (AMD EPYC, Intel Xeon).", "r²SCAN+rVV10 single point of a bare slab, 2 runs (120 atoms): 94 to 315 s each on 16 vCPUs (AMD EPYC, Intel Xeon).", "r²SCAN+rVV10 single point of a bare film in the DFT code, 2 runs (48 atoms): 70 to 131 s each on 16 vCPUs (Intel Xeon).", "r²SCAN+rVV10 single point of a joined cell, 2 runs (168 atoms): 149 to 246 s each on 32 vCPUs (Intel Xeon).", "r²SCAN+rVV10 single point of a crystal (10 atoms): 14 s on 16 vCPUs (Intel Xeon).", "HSE06 single point of a crystal (10 atoms): 11 s on 16 vCPUs (AMD EPYC).", "search of a film's placings with PET-MAD (168 atoms): 153 s on 16 vCPUs (AMD EPYC).", "r²SCAN+rVV10 relaxation of a joined cell (168 atoms): 702 s on 32 vCPUs (Intel Xeon).", "r²SCAN+rVV10 relaxation of a bare slab, 2 runs (120 atoms): 323 to 413 s each on 16 vCPUs (AMD EPYC, Intel Xeon).", "r²SCAN+rVV10 relaxation of a bare film in the DFT code, 2 runs (48 atoms): 101 to 102 s each on 16 vCPUs (AMD EPYC, Intel Xeon)."]}